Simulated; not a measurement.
{"formula": "Sr2Au9Bi", "space_group": "R-3m", "property": "Bader charges", "method": {"name": "r²SCAN, with Bader's analysis of the density", "program": "our DFT code", "known_error": "In our tests on over 100 crystals, our DFT code's and VASP's mean charges of an element differed by 0.01 e in the median, and by about 0.3 e at most, in perchlorates, where our DFT code's match a calculation with all the electrons."}, "notes": ["Sites are numbered by element in the order of the structure's list, and are given only where an element's atoms differ by 0.05 e or more.", "A Bader charge is not an oxidation state: in a salt it's usually smaller, and in an alloy it also counts how the atoms share the space.", "Our own script averages the atoms' charges, and gives any maximum of the density on a bond between two like atoms of a non-metal or metalloid to those atoms.", "Electrons between the atoms, as in an electride, count as an atom's unless the density has a maximum there.", "The values leave out spin–orbit coupling."], "values": {"mean_charges_e": {"Sr": 1.43, "Au": -0.35, "Bi": 0.31}, "charges_of_unlike_sites_e": {"Au1": -0.5, "Au2": -0.19, "Au3": -0.38}, "mean_basin_volumes_Å3": {"Sr": 18.1, "Au": 21.7, "Bi": 28.8}}, "structure": {"cell": {"a": 5.733, "c": 27.411}, "sites": [["Sr", "6c", 0, 0, 0.365], ["Au", "3a", 0, 0, 0], ["Au", "6c", 0, 0, 0.1671], ["Au", "18h", 0.1644, 0.8356, 0.7494], ["Bi", "3b", 0, 0, 0.5]], "relaxed_in": "r²SCAN", "starting_structure": "a calculated one from the Alexandria database"}, "ground_state": {"method": "r²SCAN", "program": "our DFT code", "energy_above_hull_meV_per_atom": 93, "magnetic_order": "none"}, "run_times": {"this_property": ["Our DFT code, r²SCAN single point with Bader charges (12 atoms, 392 k-points): 37 s on 4 vCPUs (Intel Xeon)."]}}